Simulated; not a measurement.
{"formula": "K2PtCl6", "space_group": "Fm-3m", "property": "surface energy and band edges", "of": {"face": "(1 1 1)", "termination": "KCl3, with Pt at 1.36 Å beneath it as cut"}, "method": {"name": "r²SCAN+rVV10 on a slab, with HSE06 for the band edges that are marked so", "program": "dft", "known_error": "In our tests on ten faces, ionisation energies were on average 0.4 eV off in HSE06 and 0.8 in r²SCAN, and up to 1.1 and 1.7 too low (MgO), and seven faces' affinities 0.3 and 0.4 eV off on average, and up to 0.9 and 1.2; the surface energy is untested."}, "notes": ["The cut breaks 14.8 K–Cl (3.42 Å) bonds per nm², for the two new faces together.", "The slab is bare and stoichiometric. A learned potential (PET-OMat) chose its cut and starting positions, from which r²SCAN+rVV10 relaxed it, with its middle held. A reconstruction may have been missed.", "The remaining notes are on the crystal's structure and ground state.", "In our tests on compounds of Rh, Ir, Pd, Pt or Au with oxygen or a halogen, the gap in r²SCAN+rVV10 was typically 30 to 50% narrower than HSE06's, which may itself be too wide.", "With spin–orbit coupling a gap in r²SCAN+rVV10 is usually too narrow, so it needn't be nearer the real one than the gap without."], "values": {"surface_energy_J_per_m2": 0.18, "ionisation_energy_eV": 6.98, "electron_affinity_eV": 5.02, "ionisation_energy_hse06_eV": 7.71, "electron_affinity_hse06_eV": 4.65, "gap_at_face_eV": 1.95, "tensile_surface_stress_averaged_over_directions_N_per_m": 0.1, "outer_atoms_move_out_from_slab_middle_A": {"Cl": 0.0, "K": -0.26}}, "structure": {"cell": {"a": 9.661}, "sites": [["K", "8c", 0.25, 0.25, 0.25], ["Pt", "4a", 0, 0, 0], ["Cl", "24e", 0.2407, 0, 0]], "relaxed_in": "r²SCAN+rVV10", "starting_structure": "a measured one from the Crystallography Open Database", "slab": {"atoms": 36, "thickness_A": 22.3, "surface_cell": {"a": 6.83, "b": 6.83, "gamma": 120.0}}}, "ground_state": {"method": "r²SCAN+rVV10", "program": "dft", "energy_above_hull_meV_per_atom": 0, "magnetic_order": "none"}, "notes_on_the_results": {"notes": ["The values leave out spin–orbit coupling, which takes the crystal's gap from 1.95 to 1.82 eV, and can move both band edges.", "The remaining notes are on the crystal's structure and ground state.", "An estimate puts this formula's other structure higher. It rests on a stored DFT result in the DFT code's r²SCAN, shifted by a fit to the scale of the DFT code's r²SCAN+rVV10. Only the shift depends on a structure that a learned potential relaxed."]}, "run_times": {"this_property": ["The learned potential PET-OMat, first guess at the structure, which DFT may not use (9 atoms): 7 s on 4 vCPUs (AMD EPYC).", "The learned potential PET-OMat, screening and relaxations of candidate slabs, 3 runs (at most 128 atoms): from 62 s (1 face) to 3.9 min (7 faces) on 16 vCPUs, summing to 6.3 min.", "r²SCAN+rVV10 relaxation in a fixed cell, 6 runs (cell with vacuum): from 12 s (36 atoms, 9 k-points, 2 steps) to 46 s (72 atoms, 9 k-points, 4 steps) on 16 vCPUs (AMD EPYC), summing to 2.4 min.", "r²SCAN+rVV10 single point, 8 runs: from 8 s (9 atoms, 45 k-points) to 28 s (27 atoms, 9 k-points, cell with vacuum) on 4 vCPUs (AMD EPYC), summing to 2.7 min.", "r²SCAN+rVV10 single point, 4 runs (cell with vacuum): from 14 s (45 atoms, 2 k-points) to 41 s (72 atoms, 9 k-points) on 16 vCPUs (AMD EPYC), summing to 90 s.", "r²SCAN+rVV10 single point with band energies, 3 runs (9 k-points, cell with vacuum): from 15 s (36 atoms, bands at 7 k-points) to 66 s (72 atoms, bands at 15 k-points) on 16 vCPUs (AMD EPYC), summing to 1.9 min.", "r²SCAN+rVV10 single point with band energies, 2 runs (9 atoms, bands at 1 k-point): 5 s (3×3×3 k-mesh) and 6 s (4×4×4 k-mesh) on 4 vCPUs (AMD EPYC).", "HSE06 single point (9 atoms, 4×4×4 k-mesh): 11 s on 16 vCPUs (AMD EPYC).", "HSE06 single point, 3 runs (cell with vacuum): from 19 s (27 atoms, 4 k-points) to 60 s (45 atoms, 2 k-points) on 16 vCPUs (AMD EPYC), summing to 2.1 min.", "Together these used 4.0 vCPU-hours.", "These runs were for 3 cuts of its faces together."]}}